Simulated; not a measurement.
{"formula": "Bi3InTa4O16", "space_group": "P1", "property": "spin–orbit splittings at the band edges", "method": {"name": "r²SCAN with spin–orbit coupling", "program": "dft", "known_error": "In our tests on 11 semiconductors with no atom heavier than tellurium, r²SCAN's split-off energies were typically 5% under the measured ones (in Carrier and Wei, arXiv:cond-mat/0403409), while its gaps are usually too narrow, and its spin splittings have had only one test against measurement (Sakano et al., arXiv:1205.3005)."}, "notes": ["The bands, and so the gap, were made self-consistent with spin–orbit coupling, with no atom moved.", "Coordinates of k are in the reciprocal axes of the conventional cell.", "The remaining notes are on the crystal's structure and ground state.", "With spin–orbit coupling a gap in r²SCAN is usually too narrow, so it needn't be nearer the real one than the gap without."], "values": {"r²SCAN_gap_without_the_coupling_eV": 3.37, "r²SCAN_gap_with_the_coupling_eV": 3.11, "valence_top_at": "near k = (0.02, 0, 0.42)", "conduction_bottom_at": "near k = (0.19, −0.1, 0.48)", "valence_spin_splitting_meV": 6, "valence_spin_splitting_coefficient_α_eV_Å": 0.07, "conduction_spin_splitting_meV": 210}, "structure": {"cell": {"a": 5.472, "b": 7.705, "c": 7.649, "alpha": 101.53, "beta": 92.48, "gamma": 90.76}, "sites": [["Bi", "1a", 0, 0, 0], ["Bi", "1a", 0.0399, 0.4874, 0.9434], ["Bi", "1a", 0.5339, 0.7375, 0.7045], ["In", "1a", 0.5663, 0.2466, 0.6493], ["Ta", "1a", 0.0381, 0.938, 0.5003], ["Ta", "1a", 0.0585, 0.4324, 0.4807], ["Ta", "1a", 0.503, 0.8035, 0.1697], ["Ta", "1a", 0.5316, 0.303, 0.1474], ["O", "1a", 0.1329, 0.675, 0.5012], ["O", "1a", 0.192, 0.8975, 0.2681], ["O", "1a", 0.2404, 0.2465, 0.995], ["O", "1a", 0.2803, 0.8009, 0.9305], ["O", "1a", 0.2771, 0.4327, 0.7117], ["O", "1a", 0.347, 0.0137, 0.6253], ["O", "1a", 0.3628, 0.3231, 0.3829], ["O", "1a", 0.4224, 0.558, 0.1527], ["O", "1a", 0.5867, 0.0624, 0.1553], ["O", "1a", 0.7207, 0.8275, 0.3706], ["O", "1a", 0.7168, 0.2862, 0.9218], ["O", "1a", 0.7372, 0.7479, 0.9792], ["O", "1a", 0.8029, 0.4847, 0.6606], ["O", "1a", 0.8545, 0.4011, 0.2671], ["O", "1a", 0.8653, 0.928, 0.7198], ["O", "1a", 0.9151, 0.1717, 0.5035]], "relaxed_in": "r²SCAN", "starting_structure": "a calculated one from the Materials Project"}, "ground_state": {"method": "r²SCAN", "program": "dft", "energy_above_hull_meV_per_atom": 29, "magnetic_order": "none"}, "notes_on_the_results": {"notes": ["Without the coupling, neither edge is a threefold level that lies clear of the other bands, so no split-off energy is given.", "Spins at the valence edge: the band's two branches lie 6.4 meV apart. The edge lies 0.073 Å⁻¹ from the zone-boundary point k = (0, 0, 0.5), where time reversal makes them meet, and 1.7 meV higher than the band there. Near that point they part by 2αk, with a linear coefficient α of 0.07 eV Å roughly along [3 −2 −1], under 0.05 roughly along [2 3 −2], and next to nothing at right angles to both. The spins mix Rashba's pattern with Dresselhaus's. Their component along any one axis makes up at most 79% of their squared length, with each direction of k weighted by its splitting squared. Rashba's pattern makes up 26% of the spins' squared length, with the same weights.", "Spins at the conduction edge: the band's two branches lie 206 meV apart, with their spins roughly along [3 1 0]. The edge is a valley away from the k-points at which time reversal makes them meet, so it has no linear coefficient. Of such points the band comes nearest to the edge at the zone-boundary point k = (0, 0.5, 0), 63 meV higher, near which its branches part by 2αk, with α of 0.65 eV Å roughly along [3 −2 −2], 0.28 roughly along [3 3 1], and next to nothing at right angles to both.", "The remaining notes are on the crystal's structure and ground state.", "Without spin–orbit coupling, a wide gap in r²SCAN of an oxide of Bi is typically within about 10% of the measured edge of absorption."]}, "run_times": {"this_property": ["r²SCAN+SOC single point with band energies (24 atoms, 36 k-points, with a search for the band edges over many further k-points): 2.3 min on 16 vCPUs (AMD EPYC)."]}}